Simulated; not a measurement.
{"formula": "SrCa2O3", "space_group": "P-3m1", "property": "elastic stiffness", "method": {"name": "r²SCAN, from the stresses under strains of about 1% with the atoms relaxed, at 0 K", "program": "dft", "known_error": "In our tests of r²SCAN on semiconductors and insulators without moments, the bulk modulus was typically 6% from the measured one (167 crystals), and the shear modulus 4%, mostly too high (57)."}, "notes": ["The constants are the independent ones, in Voigt's notation, with x along a and y in the plane of a and b.", "The first three moduli are a polycrystal's, as Hill's means of Reuss's and Voigt's bounds, and they give the sound speeds and the Debye temperature. The hydrostatic bulk modulus is a single crystal's, in the limit of zero pressure. The minimum conductivity is Cahill's estimate of what vibrations alone would carry in the same solid fully disordered, at high temperature, and isn't the crystal's.", "An elastically stable crystal can still have unstable vibrations.", "The remaining notes are on the crystal's structure and ground state.", "The gap in r²SCAN is typically 20 to 30% too narrow, by our tests."], "values": {"bulk_modulus_GPa": 108, "shear_modulus_GPa": 71.9, "young_modulus_GPa": 176, "poisson_ratio": 0.23, "elastically_stable": true, "elastic_constants_GPa": {"C11": 199, "C12": 60.2, "C13": 61.6, "C33": 204, "C44": 75.5, "C14": 3.2}, "density_g_per_cm3": 4.02, "hydrostatic_bulk_modulus_GPa": 108, "bulk_modulus_bounds_GPa": [108, 108], "shear_modulus_bounds_GPa": [71.8, 72.0], "universal_anisotropy_index": 0.01, "bulk_over_shear_modulus": 1.5, "young_moduli_along_x_y_z_GPa": [171, 171, 175], "linear_compressibilities_along_x_y_z_per_TPa": [3.14, 3.14, 3.0], "longitudinal_sound_speed_km_per_s": 7.12, "transverse_sound_speed_km_per_s": 4.23, "mean_sound_speed_km_per_s": 4.68, "debye_temperature_K": 567, "minimum_lattice_thermal_conductivity_W_per_m_K": 1.4}, "structure": {"cell": {"a": 3.474, "c": 8.536}, "sites": [["Sr", "1a", 0, 0, 0], ["Ca", "2d", "1/3", "2/3", 0.3401], ["O", "1b", 0, 0, 0.5], ["O", "2d", "1/3", "2/3", 0.8198]], "relaxed_in": "r²SCAN", "starting_structure": "a calculated one from the Open Quantum Materials Database"}, "ground_state": {"method": "r²SCAN", "program": "dft", "energy_above_hull_meV_per_atom": 25, "magnetic_order": "none"}, "run_times": {"this_property": ["r²SCAN relaxation in a fixed cell for the elastic constants, 4 runs (6 atoms, 243 k-points): from 7 s (4 steps) to 16 s (3 steps) on 4 vCPUs, summing to 49 s."]}}